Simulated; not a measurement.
{"formula": "Y6Cu5Ga", "space_group": "Cmmm", "property": "plasma frequency and Fermi velocity", "method": {"name": "r²SCAN", "program": "The DFT code and BoltzTraP2 26.3.1", "known_error": "In our tests on 28 metals, its plasma frequencies missed the measured ones by 13% in the median and were mostly too high, most of all in the magnets Fe and FeSn, at 1.7 and 2.6 times the measured."}, "notes": ["BoltzTraP2 interpolated the bands from 6942 irreducible k-points. The sums over the Fermi surface are at 300 K, without spin–orbit coupling. The plasma frequency is Drude's, unscreened. All electrons are taken to have one mean free path λ, which isn't calculated. Correlations that make electrons heavier are left out."], "structure": {"cell": {"a": 4.909, "b": 14.771, "c": 7.001}, "sites": [["Y", "4k", 0, 0, 0.2442], ["Y", "8n", 0, 0.3313, 0.2479], ["Cu", "2b", 0.5, 0, 0], ["Cu", "4i", 0, 0.1668, 0], ["Cu", "4j", 0, 0.1628, 0.5], ["Ga", "2c", 0.5, 0, 0.5]], "relaxed_in": "r²SCAN", "starting_structure": "a calculated one from the Alexandria database"}, "values": {"plasma_frequency_eV": 3.46, "rms_fermi_velocity_1e5_m_per_s": 4.32, "resistivity_times_mean_free_path_1e-16_ohm_m2": 18.6, "lowest_plasma_frequency_eV": 3.28, "highest_plasma_frequency_eV": 3.64, "resistivity_times_mean_free_path_along_best_axis_1e-16_ohm_m2": 17.0, "resistivity_times_mean_free_path_along_worst_axis_1e-16_ohm_m2": 20.4}, "ground_state": {"method": "r²SCAN", "program": "dft", "energy_above_hull_meV_per_atom": 32, "magnetic_order": "none"}, "notes_on_the_results": {"notes": ["The plasma frequency is 3.64 eV along a, 3.46 along b and 3.28 along c, with a root mean square of 3.46. On their own k-mesh, these sums have 0.52 states per eV and atom at the Fermi level.", "The resistivity times λ is 17.0 × 10⁻¹⁶ Ω m² along a, 18.6 along b and 20.4 along c, with a harmonic mean of 18.6."]}, "run_times": {"this_property": ["r²SCAN single point with band energies, 19 runs (12 atoms, 200 k-points): from 10 s (bands at 70 k-points) to 53 s (bands at 992 k-points) on 16 vCPUs (AMD EPYC), summing to 10 min.", "BoltzTraP2, band interpolation and Boltzmann transport, 5 runs (12 atoms, 7 bands): from 5 s (70 irreducible k-points) to 58 s (2,498 irreducible k-points) on 4 vCPUs (AMD EPYC), summing to 85 s.", "BoltzTraP2, band interpolation and Boltzmann transport (12 atoms, 7 bands, 6,942 irreducible k-points): 2.5 min on 32 vCPUs (Intel Xeon).", "Together these used 4.1 vCPU-hours."]}}